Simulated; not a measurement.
{"formula": "BaFeF4", "space_group": "Cmc2_1", "property": "lattice thermal conductivity", "of": {"temperature_K": 600}, "method": {"name": "the phonons' Boltzmann equation with three-phonon, four-phonon and isotope scattering but none by spins, and wave-like tunnelling between branches, on forces from r²SCAN+U", "program": "The DFT code, phono3py 4.13 and FourPhonon 1.3, with our own scripts for the force constants", "known_error": "In our tests near 300 K, some in PBEsol, crystals that were too anharmonic for this method or had imaginary modes came out at 0.3 to 4 times the measured value."}, "notes": ["An element's sites are numbered in the order in which the structure lists them.", "Wavevectors q are in the reciprocal axes of the conventional cell.", "The remaining notes are on the crystal's structure and ground state.", "In our tests on five chlorides and bromides, the gap in r²SCAN with a U was up to 1.5 eV too narrow. We have tested no fluoride, whose gap may be several eV too narrow.", "r²SCAN+U can choose the wrong magnetic order, or give one to a crystal that really has none."], "caution": "Some of these results are doubtful; see the notes after them.", "structure": {"cell": {"a": 4.292, "b": 14.912, "c": 5.719}, "sites": [["Ba", "4a", 0, 0.151, 0], ["Fe", "4a", 0, 0.4124, 0.0349], ["F", "4a", 0, 0.0829, 0.5388], ["F", "4a", 0, 0.3021, 0.2385], ["F", "4a", 0, 0.3248, 0.7626], ["F", "4a", 0, 0.4677, 0.3866]], "relaxed_in": "r²SCAN+U (U = 2.5 eV on Fe)", "starting_structure": "a measured one from the Crystallography Open Database"}, "values": {"conductivity_W_per_m_K": null}, "ground_state": {"method": "r²SCAN+U", "program": "dft", "energy_above_hull_meV_per_atom": 0, "magnetic_order": "antiferromagnetic"}, "notes_on_the_results": {"notes": ["The conductivity isn't settled, since in displacements as large as thermal motion's at 600 K the cubic forces are 33.0% of the harmonic ones, and we trust force constants of the lattice at rest only up to 30%. The fitted force constants give no imaginary phonon.", "Its phonons' widths are on average 22.4% of their frequencies, counting none as over 100%, where we trust this perturbation theory only up to 8%. The solution itself came to 0.86 W/(m K), as a mean over directions. That and the figures below may be far off, and count as no values. In our tests, crystals that were too anharmonic mostly came out at 0.4 to 0.9 times their measured conductivities, but CuI at 4 times. The force constants were fitted to the forces in 58 randomly displaced supercells, with Born charges found by perturbation theory with PBEsol+U, on the crystal as relaxed in that, with a U of 3.5 eV on Fe.", "By direction, the solution came to 0.97 W/(m K) along a, 0.79 along b and 0.82 along c.", "The forces are those of the antiferromagnetic state that was calculated, at 0 K. Its spins or orbitals then have less symmetry than the crystal, so the fit averages the force constants over their domains, and misses the harmonic forces by 0.7%. Heat that the spins carry is left out, and so is their scattering of phonons. That scattering would lower the lattice's part, above all where the spins are disordered. In our test at 300 K, MnF₂, MnO and MnTe, and NiO and Fe₂O₃ with a U, came out at 0.7 to 1.4 times their measured conductivities, but Cr₂O₃ at 3.4 times.", "The heat capacity is 2.64 MJ/(m³ K). In displacements as large as classical thermal motion's, the cubic forces are 33% of the harmonic ones. The strongest bonds set that figure, which says little of a loosely held atom. Over all the modes, most of which carry little heat, the phonons' widths are on average 22.4% of their frequencies. Four-phonon collisions make 29% of the scattering of those that carry the heat.", "Half of the heat is carried by phonons below 37 cm⁻¹, and nine tenths below 227, in a spectrum that reaches 515. Half is carried by free paths of over 5.2 nm, in modes that hold 0.40% of the heat capacity. Half is carried by phonons that are faster than 2.2 km/s, and half by those that live longer than 1.7 ps. These medians follow whichever modes still carry the heat, so more scattering can raise them.", "By frequency, in steps of 50 cm⁻¹ from zero, the shares of the heat are 65, 11, 7, 5, 4, 2 and 3%, with 4% above 350. By branch, counted from the lowest at each wavevector, the first 6 carry 16, 37, 16, 2, 2 and 1%, and the other 30 together 26%.", "These are the 8 modes with the largest shares of the heat on this mesh of 702 wavevectors, each with its number of equivalent wavevectors, its frequency, speed and lifetime, and their joint share: branch 2 at q = (0, 0, 1/9), ×2, 16 cm⁻¹, 2.5 km/s, 25 ps, 5.3%; branch 2 at q = (1/13, 0, 0), ×2, 15 cm⁻¹, 2.4 km/s, 22 ps, 3.9%; branch 2 at q = (0, 1/3, 1/9), ×4, 23 cm⁻¹, 2.4 km/s, 9.8 ps, 3.6%; branch 1 at q = (1/13, 0, 0), ×2, 14 cm⁻¹, 2.5 km/s, 19 ps, 3.6%; branch 2 at q = (0, 1/3, 0), ×2, 17 cm⁻¹, 2.3 km/s, 15 ps, 3.3%; branch 3 at q = (1/13, 0, 0), ×2, 32 cm⁻¹, 5.3 km/s, 3.1 ps, 2.7%; branch 3 at q = (0, 0, 1/9), ×2, 24 cm⁻¹, 3.5 km/s, 5.9 ps, 2.6%; branch 2 at q = (1/13, 1/3, 0), ×4, 24 cm⁻¹, 2.4 km/s, 5.9 ps, 2.3%. The modes nearest Γ also stand for the longer waves that the mesh misses, so their shares, and those of the lowest frequencies, depend on the mesh. The four-phonon rates are sampled at random, so the lifetime and share of a mode that is scattered mostly that way can be far off.", "It would be 20% higher without four-phonon scattering, the same with one isotope of each element, and the same by relaxation times, which treat every collision as resisting the flow. Tunnelling between modes gives 62% of it, or 0.54 W/(m K), which is left out of the shares of the heat above. Our own correction for the longest sound waves, which phono3py's mesh samples poorly, gives 6% of the conductivity. In grains of 100 nm, whose walls scatter every phonon, it is 0.82 W/(m K), or 95% as much. Of the heat in those grains, tunnelling aside, half is carried below 41 cm⁻¹ and nine tenths below 242, and the lowest three branches carry 65%. With the bulk crystal's tunnelling, the conductivity within such a grain is 0.93 W/(m K) along a, 0.77 along b and 0.77 along c. Tunnelling isn't calculated again for the mean values without four-phonon scattering, with one isotope of each element and in grains, but is held at 0.54 W/(m K).", "By the fitted force constants, the lowest optical mode at Γ is 61 cm⁻¹, with 64% of its kinetic energy on Ba and 26% on F; and the lowest mode of the waves that double the cell, at q = (1/2, 1/2, 1/2), is 26 cm⁻¹, with 67% of its kinetic energy on Ba and 32% on F (22% on F1). Under 40 cm⁻¹ the fit can be off by tens of cm⁻¹, and can hide a weak instability.", "At 600 K its phonons are strongly damped. Heat then also shifts their frequencies, which is left out, and can change the value by a third or more.", "A separate calculation of its harmonic spectrum, by frozen waves, found no imaginary mode at its own wavevectors."]}, "run_times": {"this_property": ["Drawing of randomly displaced supercells: 3 s on 4 vCPUs (AMD EPYC).", "r²SCAN+U single point, 62 runs (spin-polarised): from 35 s (72 atoms, 4 k-points) to 4.5 min (72 atoms, 6 k-points) on 16 vCPUs (AMD EPYC), summing to 1.7 h.", "PBEsol+U single point, 4 runs (24 atoms, spin-polarised): from 9 s (18 k-points, light settings) to 30 s (24 k-points) on 4 vCPUs (AMD EPYC), summing to 63 s.", "PBEsol+U single point (24 atoms, 120 k-points, spin-polarised): 18 s on 16 vCPUs (AMD EPYC).", "PBEsol+U search for the lowest filling of the orbitals, 2 runs (24 atoms, 8 k-points, spin-polarised, light settings): 9 to 32 s each on 4 vCPUs (AMD EPYC).", "PBEsol+U relaxation (24 atoms, 24 k-points, spin-polarised, 6 steps): 13 s on 16 vCPUs (AMD EPYC).", "PBEsol+U single point with band energies, 2 runs (24 atoms, 120 k-points, spin-polarised): 21 s (bands at 19 k-points) and 3.0 min (bands at 85 k-points) on 16 vCPUs.", "PBEsol+U DFPT permittivity and Born charges with their ground state (24 atoms, 24 k-points, spin-polarised): 3.3 min on 16 vCPUs (AMD EPYC).", "phono3py and FourPhonon, phonon Boltzmann transport with three-phonon scattering and randomly sampled four-phonon processes, after a fit of force constants to given forces (12 atoms, 702 three-phonon q-points): 5.7 min on 16 vCPUs (AMD EPYC).", "Together these used 31 vCPU-hours."]}}